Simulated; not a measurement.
{"material": "amorphous Ta₅₉Y₂₂Si₁₉ oxide", "nominal_atomic_percent": {"O": 68.6, "Si": 5.97, "Ta": 18.52, "Y": 6.91}, "how_its_cells_were_made": "The learned potential PET-MAD-S 1.6 cooled 6 melts of about 102 atoms (starting temperature 3900 to 4500 K) at 87 to 99 K/ps, with its pressure corrected to DFT's, to 45% of their starting temperature, and then to 300 K in a few ps. VASP, in r²SCAN+rVV10 without spin, then relaxed each glass's atoms and volume at 0 K. Springs kept the hot anions from pairing. So fast a quench leaves more disorder than a real glass has, and the composition may really crystallise or unmix.", "cell": "Number 6 of 6. One cell's values scatter about the glass's.", "atoms_in_the_cell": {"O": 70, "Si": 6, "Ta": 19, "Y": 7}, "structure": {"method": "A learned potential's quench, last relaxed in r²SCAN+rVV10 by our DFT code.", "cubic_cell_side_angstrom": 11.453, "positions_angstrom": {"O": [[8.87, 9.82, 1.64], [5.48, 3.81, 2.27], [10.03, 1.02, 2.91], [5.37, 6.42, 10.29], [10.63, 9.88, 0.02], [4.37, 0.01, 5.89], [1.18, 8.97, 9.88], [8.76, 10.59, 9.58], [0.03, 11.44, 9.21], [8.95, 3.39, 8.75], [2.39, 7.16, 1.69], [4.24, 6.99, 3.87], [9.36, 9.29, 4.57], [3.22, 1.57, 9.22], [5.23, 4.77, 8.1], [7.1, 11.0, 5.09], [7.16, 2.39, 6.99], [0.54, 0.45, 0.97], [10.73, 2.12, 5.15], [0.26, 7.4, 5.7], [9.23, 0.98, 7.56], [3.1, 9.01, 0.0], [1.49, 5.71, 4.2], [8.41, 7.4, 2.12], [2.01, 8.88, 4.02], [3.35, 0.51, 0.59], [7.85, 4.88, 3.05], [5.46, 0.09, 2.58], [1.97, 2.53, 0.31], [2.75, 10.65, 8.06], [9.44, 0.97, 0.22], [7.38, 1.82, 1.98], [11.13, 4.83, 6.01], [6.78, 11.28, 11.41], [3.64, 2.08, 2.73], [11.26, 7.56, 0.98], [6.04, 2.16, 4.65], [11.38, 9.96, 2.76], [8.04, 5.81, 9.58], [6.95, 7.48, 4.75], [1.98, 11.36, 3.36], [10.39, 6.26, 3.81], [6.03, 6.24, 1.54], [10.78, 5.33, 9.1], [9.42, 5.74, 0.5], [3.65, 7.93, 8.69], [5.5, 2.15, 0.08], [10.38, 9.6, 7.55], [4.65, 4.48, 5.28], [1.85, 1.42, 6.46], [7.45, 1.41, 9.51], [9.79, 8.06, 10.06], [6.13, 8.81, 1.91], [4.81, 10.39, 9.99], [4.67, 2.25, 7.03], [0.85, 2.37, 2.99], [6.63, 7.11, 7.46], [7.85, 3.53, 11.23], [10.19, 3.68, 2.85], [1.88, 6.34, 10.59], [10.62, 3.46, 11.14], [6.88, 9.01, 9.15], [7.54, 7.81, 11.31], [7.17, 5.16, 5.89], [3.91, 4.05, 10.66], [6.24, 11.39, 7.8], [1.93, 4.87, 7.9], [0.2, 2.59, 8.34], [0.27, 10.31, 5.37], [9.02, 7.27, 6.41]], "Si": [[0.06, 5.96, 4.94], [1.03, 10.18, 3.94], [6.92, 7.53, 1.35], [8.25, 2.05, 8.19], [7.47, 6.77, 6.11], [10.78, 2.33, 3.59]], "Ta": [[9.43, 5.34, 2.43], [3.13, 9.45, 9.46], [0.21, 4.35, 7.79], [6.8, 7.13, 9.36], [5.73, 3.89, 6.61], [6.12, 0.72, 6.04], [10.34, 11.12, 1.64], [2.52, 7.17, 3.51], [3.66, 2.16, 10.91], [9.55, 8.21, 0.47], [10.47, 9.9, 9.47], [6.79, 10.82, 9.5], [2.09, 1.32, 2.05], [3.31, 0.89, 7.29], [7.67, 1.62, 0.16], [10.29, 8.64, 5.95], [1.51, 7.8, 0.05], [9.42, 4.54, 10.29], [5.59, 1.96, 2.84]], "Y": [[5.84, 4.51, 0.22], [7.44, 9.42, 3.63], [11.18, 0.74, 6.77], [3.51, 5.69, 9.17], [5.86, 5.51, 3.76], [0.19, 1.72, 10.57], [4.87, 10.37, 0.86]]}}, "density": {"method": "The volume that VASP's r²SCAN+rVV10 gave after the learned potential's quench.", "known_error": "It was 4% from the measured density (root mean square) in 45 oxide glasses and dense films.", "g_per_cm3": 5.91}, "thermal_conductivity": {"method": "Calculated by the harmonic theory of Allen and Feldman, in r²SCAN+rVV10 without spin, by our plane-wave PAW DFT code. That relaxed the cell's atoms again at its volume, to 0.003 eV/Å, and found its force constants by perturbation theory, at 500 eV and Γ. They were interpolated to 4×4×4 wavevectors, with the long-ranged forces of the Born charges. A mode's diffusivity sums its couplings to the others by the heat flux, and we gave that sum's delta function a Gaussian's standard deviation of 1.1 meV, which is four spacings of the lower half of the modes. The modes have Bose–Einstein statistics, and the structure is frozen at every temperature. Anharmonicity, the long free paths of sound waves, any electrons' heat and a film's interfaces are left out.", "known_error": "It usually reads low, and it failed its check on films. For about 55 bulk oxide glasses at room temperature, it gave a median 0.8 of the measured value, and 0.65 to 1.1 for eight in ten. About a quarter of those were measured as diffusivities, which we multiplied by our own heat capacities. For 19 oxide and nitride films the median was 0.8 too, but that range was 0.5 to 1.6, and it predicted the changes between one laboratory's films no better than assuming none. In–Zn and In–Ga–Zn oxides read 0.45 to 0.75, and no oxide of Hf or Zr could be checked. Other temperatures are nearly unchecked, and the cold values can be much lower still, as Si₃N₄'s was at 100 K.", "at_300_k_w_per_m_k": 0.604, "along_x_y_and_z_at_300_k_w_per_m_k": [0.61, 0.651, 0.553], "by_temperature_w_per_m_k": {"100 K": 0.339, "150 K": 0.443, "200 K": 0.514, "250 K": 0.566, "300 K": 0.604, "400 K": 0.656, "500 K": 0.688, "600 K": 0.708}}, "dielectric_response": {"method": "Perturbation theory in r²SCAN+rVV10 by our DFT code, on a shifted 2×2×2 mesh, with the ions' part from the harmonic modes at Γ. One soft mode can dominate that part in a cell.", "known_error": "These weren't themselves checked against measurements. In 356 oxide cells both constants were a median 2% above those of a method in VASP, whose static constant erred by about 25% against measured oxides. That one was 1.6 to 1.8 times too high for five of nine films with much La or Zr, and only 0.4 to 0.6 of the four highest measured constants, those of Nb₂O₅, SrTa₂O₆, LaLuO₃ and a bismuth borate.", "electronic_dielectric_constant": 3.51, "static_dielectric_constant": 12.8, "mean_born_charges_e": {"O": -2.2, "Si": 3.74, "Ta": 5.42, "Y": 4.06}}, "run_times": ["r²SCAN+rVV10 relaxation, perturbation theory with a field and Allen–Feldman sums in our DFT code (102 atoms): 790 s on 16 vCPUs (AMD EPYC)."]}